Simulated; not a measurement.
{"formula": "Ba6Ni7F26", "space_group": "Immm", "property": "phonon spectrum", "method": {"name": "harmonic phonons by finite displacements in r²SCAN+U", "program": "Our DFT code for the forces and phonopy 4.13 for the interpolation, with our own scripts for the force constants and sums", "known_error": "In our tests of r²SCAN, 11 of 136 crystals with a measured structure had an imaginary mode, and in 7 crystals whose lowest mode was at 20i to 73i cm⁻¹, VASP's lay within 9 cm⁻¹ of it."}, "notes": ["The force constants are from frozen waves at 5 distinct wavevectors, on a superlattice that is at least 11 Å across.", "The LO–TO splitting is from Born charges and ε∞ found by perturbation theory in our DFT code with PBEsol+U, on the crystal as relaxed in PBEsol+U, with a U of 6.2 eV on Ni, so the longitudinal modes and the highest frequency are less sure than the rest.", "The zone's boundary is listed only where a wave doubles the cell.", "The forces are those of its calculated ferrimagnetic order at 0 K.", "The dispersion's lines are in the reciprocal axes of the conventional cell, and run from Γ up to the wave that doubles the primitive cell. A point with * is interpolated, which is least sure for the lowest branches, and can make a real mode imaginary. At ζ = 0 the longitudinal modes have their shift for that direction. Only the lowest and the highest modes are listed, and … stands for the rest.", "A negative frequency is an imaginary one.", "Wavevectors q are in the reciprocal axes of the conventional cell.", "The remaining notes are on the crystal's structure and ground state.", "In our tests on five chlorides and bromides, the gap in r²SCAN with a U was up to 1.5 eV too narrow. We have tested no fluoride, whose gap may be several eV too narrow.", "r²SCAN+U can choose the wrong magnetic order, or give one to a crystal that really has none."], "caution": "Some of these results are doubtful; see the notes after them.", "values": {"has_imaginary_modes": null, "highest_frequency_cm-1": 513, "optical_frequencies_at_gamma_cm-1": [-11, 40, 50, 55, 61, 67, 69, 69, 70, 78, 81, 86, 88, 88, 92, 92, 96, 99, 107, 109, 114, 115, 121, 122, 125, 129, 130, 140, 145, 149, 152, 156, 157, 157, 158, 159, 159, 164, 165, 172, 173, 173, 180, 183, 190, 196, 197, 198, 198, 201, 204, 207, 213, 214, 214, 219, 222, 229, 229, 236, 236, 240, 241, 242, 243, 247, 251, 251, 253, 261, 266, 267, 268, 271, 277, 286, 290, 293, 296, 301, 308, 316, 319, 325, 336, 341, 344, 346, 351, 364, 367, 371, 376, 382, 392, 397, 406, 411, 420, 420, 423, 423, 428, 433, 434, 435, 461, 465, 476, 488, 495, 497, 506, 510], "frequencies_at_zone_boundary_cm-1": {"q = (0, 0, 1)": [18, 35, 43, 47, 50, 53, 56, 61, 68, 68, 68, 72, 73, 74, 86, 87, 90, 96, 96, 97, 102, 108, 109, 111, 111, 113, 118, 123, 136, 138, 139, 140, 143, 145, 152, 155, 156, 161, 161, 162, 168, 170, 170, 170, 177, 179, 185, 187, 190, 191, 196, 198, 201, 204, 204, 219, 219, 221, 221, 228, 228, 229, 233, 235, 240, 241, 242, 251, 252, 252, 253, 256, 266, 268, 270, 272, 272, 284, 290, 293, 296, 296, 298, 314, 314, 319, 334, 336, 341, 347, 351, 351, 364, 367, 369, 371, 382, 396, 400, 406, 410, 417, 419, 423, 426, 432, 435, 449, 461, 462, 462, 479, 483, 497, 506, 509, 510], "q = (0, 1/2, 1/2)": [30, 30, 41, 43, 48, 52, 58, 59, 65, 66, 72, 77, 81, 81, 86, 86, 90, 91, 95, 95, 99, 101, 102, 110, 115, 121, 123, 125, 131, 134, 134, 141, 148, 149, 151, 154, 154, 156, 157, 158, 165, 166, 172, 180, 181, 182, 187, 190, 194, 195, 200, 200, 201, 201, 202, 216, 217, 219, 220, 227, 230, 233, 234, 236, 239, 242, 243, 247, 250, 251, 255, 256, 267, 268, 269, 272, 274, 285, 290, 290, 292, 293, 296, 314, 323, 324, 326, 338, 338, 339, 349, 355, 358, 369, 369, 382, 382, 397, 401, 406, 408, 408, 411, 423, 430, 430, 436, 444, 459, 470, 474, 482, 491, 495, 502, 504, 513], "q = (1/2, 1/2, 0)": [43, 49, 56, 64, 64, 67, 70, 74, 76, 77, 80, 80, 81, 86, 88, 95, 95, 96, 105, 107, 107, 111, 112, 114, 116, 123, 127, 129, 129, 131, 135, 144, 145, 149, 150, 150, 161, 162, 162, 167, 168, 169, 170, 176, 176, 180, 182, 185, 194, 195, 202, 204, 204, 208, 215, 215, 219, 223, 228, 229, 229, 231, 235, 236, 236, 238, 240, 240, 244, 247, 249, 255, 257, 261, 267, 270, 272, 280, 280, 283, 284, 284, 297, 314, 325, 334, 338, 338, 347, 353, 362, 363, 367, 375, 382, 383, 384, 395, 408, 409, 411, 414, 414, 414, 423, 424, 437, 447, 461, 464, 474, 475, 480, 487, 491, 499, 505], "q = (1/2, 0, 1/2)": [43, 58, 59, 62, 63, 65, 66, 68, 70, 77, 78, 81, 85, 86, 88, 90, 91, 94, 100, 102, 109, 112, 114, 119, 122, 125, 128, 131, 132, 137, 138, 138, 139, 144, 155, 157, 158, 158, 167, 169, 170, 171, 174, 176, 181, 182, 183, 186, 187, 192, 196, 204, 205, 208, 213, 216, 216, 220, 224, 226, 230, 232, 234, 236, 237, 240, 242, 242, 246, 247, 249, 255, 256, 259, 268, 270, 276, 278, 281, 282, 284, 287, 299, 312, 328, 331, 338, 345, 345, 347, 354, 367, 370, 380, 381, 384, 389, 396, 399, 406, 407, 409, 412, 414, 428, 430, 442, 445, 461, 466, 469, 473, 485, 489, 490, 502, 503]}, "dispersion_cm-1": {"(ζ, 0, 0)": {"ζ = 0": [-11, 0, 0, 0, 40, 50, 55, 61, 67, 69, 69, 78, 80, 81, 88, 88, 89, "…", 490, 495, 497, 506, 510], "ζ = 1/2*": [43, 46, 61, 63, 64, 65, 66, 72, 74, 77, 79, 81, 82, 87, 89, "…", 482, 488, 489, 502, 503], "ζ = 1": [18, 35, 43, 47, 50, 53, 56, 61, 68, 68, 68, 72, 73, 74, 86, "…", 483, 497, 506, 509, 509]}, "(0, ζ, 0)": {"ζ = 0": [-11, 0, 0, 0, 40, 50, 55, 61, 69, 69, 69, 70, 78, 86, 88, 88, 92, "…", 488, 488, 495, 497, 510, 510], "ζ = 1/2*": [24, 29, 36, 39, 50, 58, 60, 63, 67, 68, 70, 72, 76, 76, 83, 88, "…", 485, 498, 501, 503, 513], "ζ = 1": [18, 35, 43, 47, 50, 53, 56, 61, 68, 68, 68, 72, 73, 74, 86, "…", 483, 497, 506, 509, 509]}, "(0, 0, ζ)": {"ζ = 0": [-11, 0, 0, 0, 40, 50, 55, 61, 67, 69, 70, 70, 78, 81, 86, 88, 88, "…", 493, 497, 506, 506, 510], "ζ = 1/2*": [21, 28, 35, 44, 44, 46, 47, 61, 62, 66, 69, 75, 77, 79, 81, "…", 491, 497, 505, 508, 510], "ζ = 1": [18, 35, 43, 47, 50, 53, 56, 61, 68, 68, 68, 72, 73, 74, 86, "…", 483, 497, 506, 509, 509]}}, "density_of_states": {"bin_width_cm-1": 40, "percent_of_modes": [1, 9, 11, 11, 11, 13, 10, 6, 6, 6, 7, 4, 4], "percent_imaginary": "<0.1"}, "mean_frequency_cm-1": null, "zero_point_energy_meV_per_atom": null, "vibrational_entropy_J_per_K_mol_atoms": null, "isochoric_heat_capacity_J_per_K_mol_atoms": null}, "structure": {"cell": {"a": 5.867, "b": 12.201, "c": 15.056}, "sites": [["Ba", "4i", 0, 0, 0.1463], ["Ba", "8l", 0, 0.2387, 0.3517], ["Ni", "2b", 0, 0.5, 0.5], ["Ni", "4f", 0.2525, 0.5, 0], ["Ni", "4g", 0, 0.2322, 0], ["Ni", "4j", 0.5, 0, 0.274], ["F", "4i", 0, 0, 0.4091], ["F", "4j", 0.5, 0, 0.1317], ["F", "4j", 0.5, 0, 0.4089], ["F", "8l", 0, 0.2204, 0.1289], ["F", "8n", 0.2507, 0.1121, 0], ["F", "8n", 0.2623, 0.3356, 0], ["F", "16o", 0.2351, 0.385, 0.2429]], "relaxed_in": "r²SCAN+U (U = 2.4 eV on Ni)", "starting_structure": "a guess, made by putting other elements into another crystal's structure, and relaxing or resizing it with learned potentials"}, "ground_state": {"method": "r²SCAN+U", "program": "our DFT code", "energy_above_hull_meV_per_atom": 0, "magnetic_order": "ferrimagnetic"}, "notes_on_the_results": {"notes": ["It isn't settled whether any mode is imaginary. The lowest calculated mode is 11i cm⁻¹ at Γ. That mode's stiffness is within the calculation's noise of zero. It has 52% of its kinetic energy on F, 28% on Ba and 19% on Ni. F moves furthest.", "The optical frequencies at Γ are without the shift of the longitudinal modes, which takes none above the highest.", "The sums over the modes don't count as values, since they need every mode to be real, which is in doubt. With every imaginary mode taken as a real one of the same size, the sums over the zone give a mean frequency of 239 cm⁻¹, a zero-point energy of 44.4 meV per atom, and at 298 K an entropy of 27.5 and a heat capacity of 21.9 J/(K·mol of atoms)."]}, "run_times": {"this_property": ["Our DFT code, r²SCAN+U single point, 160 runs (spin-polarised): from 22 s (39 atoms, 24 k-points) to 99 s (78 atoms, 12 k-points) on 16 vCPUs (AMD EPYC), summing to 2.9 h.", "Our DFT code, PBEsol+U single point (39 atoms, 24 k-points, spin-polarised): 37 s on 4 vCPUs (AMD EPYC).", "Our DFT code, PBEsol+U single point (39 atoms, 81 k-points, spin-polarised): 29 s on 16 vCPUs (AMD EPYC).", "Our DFT code, PBEsol+U relaxation (39 atoms, 24 k-points, spin-polarised, 5 steps): 22 s on 16 vCPUs (AMD EPYC).", "Our DFT code, PBEsol+U single point with band energies, 3 runs (39 atoms, 81 k-points, spin-polarised): from 34 s (bands at 11 k-points) to 82 s (bands at 61 k-points) on 16 vCPUs (AMD EPYC), summing to 2.8 min.", "Our DFT code, PBEsol+U DFPT permittivity and Born charges with their ground state (39 atoms, 24 k-points, further k-points of its own for the field's response, spin-polarised): 2.0 min on 16 vCPUs (AMD EPYC).", "phonopy, phonon spectrum and thermal properties from given force constants (39 atoms): 13 s on 4 vCPUs (AMD EPYC).", "phonopy, phonon density of states from given force constants (39 atoms): 6 s on 4 vCPUs (AMD EPYC).", "phonopy, phonon dispersion from given force constants (39 atoms): 3 s on 4 vCPUs (AMD EPYC).", "Together these used 48 vCPU-hours."]}}